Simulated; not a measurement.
{"formula": "SmSF", "space_group": "P4/nmm", "property": "surface energy and band edges", "of": {"face": "(1 0 0)", "termination": "SmSF, with SmSF at 1.94 Å beneath it as cut"}, "method": {"name": "r²SCAN on a slab, with HSE06 for the band edges that are marked so", "program": "our DFT code", "known_error": "In our tests on ten faces, ionisation energies were on average 0.4 eV off in HSE06 and 0.8 in r²SCAN, and up to 1.1 and 1.7 too low (MgO), and seven faces' affinities 0.3 and 0.4 eV off on average, and up to 0.9 and 1.2; the surface energy is untested."}, "notes": ["The cut breaks 15.0 Sm–S (2.87 Å) and 7.5 Sm–F (2.49 Å) bonds per nm², for the two new faces together.", "The band edges leave out the 4f levels of Sm, which may really lie in the gap and set the ionisation energy or the affinity.", "The slab is bare and stoichiometric. A learned potential (PET-OMat) chose its cut and starting positions, from which r²SCAN relaxed it, with its middle held. A reconstruction may have been missed.", "The remaining notes are on the crystal's structure and ground state.", "Sm is calculated as trivalent, with its 4f electrons held in the core, so their moment and levels are left out. Its PAW file is pslibrary's, regenerated with an added f projector that was set by agreement with VASP.", "Sm's empty 4f level may really lie below the conduction band, and narrow the gap.", "The gap in r²SCAN is typically 20 to 30% too narrow, by our tests."], "caution": "Some of these results are doubtful; see the notes after them.", "values": {"surface_energy_J_per_m2": 0.96, "ionisation_energy_eV": 5.74, "electron_affinity_eV": 4.09, "ionisation_energy_hse06_eV": 6.11, "electron_affinity_hse06_eV": 3.97, "gap_at_face_eV": 1.65, "tensile_surface_stress_averaged_over_directions_N_per_m": 0.6, "outer_atoms_move_out_from_slab_middle_A": {"Sm": -0.06, "S": 0.05, "F": 0.94}}, "structure": {"origin_choice": 2, "cell": {"a": 3.875, "c": 6.878}, "sites": [["Sm", "2c", 0.25, 0.25, 0.2274], ["S", "2c", 0.25, 0.25, 0.6473], ["F", "2a", 0.75, 0.25, 0]], "relaxed_in": "r²SCAN", "starting_structure": "a measured one from the Crystallography Open Database", "slab": {"atoms": 36, "thickness_A": 23.3, "surface_cell": {"a": 3.88, "b": 6.88, "gamma": 90.0}}}, "ground_state": {"method": "r²SCAN", "program": "our DFT code", "energy_above_hull_meV_per_atom": 0, "magnetic_order_without_4f_moments": "none"}, "notes_on_the_results": {"notes": ["Relaxing moves F atoms by up to 1.7 Å, so the values are of a face that has rearranged, and may no longer end as it was cut.", "Another cut of this face gives 1.04 J/m²."]}, "run_times": {"this_property": ["The learned potential PET-OMat, first guess at the structure, which DFT may not use (6 atoms): 13 s on 4 vCPUs (AMD EPYC).", "The learned potential PET-OMat, screening and relaxations of candidate slabs, 3 runs (at most 128 atoms): from 49 s (1 face) to 2.5 min (12 faces) on 16 vCPUs (AMD EPYC), summing to 4.2 min.", "Our DFT code, r²SCAN relaxation in a fixed cell, 2 runs (25 k-points, cell with vacuum): 14 s (12 atoms, 4 steps) and 18 s (18 atoms, 2 steps) on 4 vCPUs (AMD EPYC).", "Our DFT code, r²SCAN relaxation in a fixed cell, 6 runs (cell with vacuum): from 13 s (24 atoms, 15 k-points, 5 steps) to 69 s (72 atoms, 10 k-points, 7 steps) on 16 vCPUs (AMD EPYC), summing to 3.1 min.", "Our DFT code, r²SCAN single point, 11 runs: from 7 s (6 atoms, 144 k-points) to 35 s (48 atoms, 4 k-points, cell with vacuum) on 4 vCPUs (AMD EPYC), summing to 2.8 min.", "Our DFT code, r²SCAN single point, 5 runs (cell with vacuum): from 11 s (30 atoms, 18 k-points) to 44 s (72 atoms, 12 k-points) on 16 vCPUs (AMD EPYC), summing to 1.8 min.", "Our DFT code, r²SCAN single point with band energies, 4 runs (cell with vacuum): from 11 s (18 atoms, 36 k-points, bands at 23 k-points) to 99 s (72 atoms, 12 k-points, bands at 21 k-points) on 16 vCPUs (AMD EPYC), summing to 3.0 min.", "Our DFT code, r²SCAN single point with band energies, 2 runs (6 atoms, bands at 1 k-point): 6 s (108 k-points) and 7 s (64 k-points) on 4 vCPUs (AMD EPYC).", "Our DFT code, HSE06 single point with band energies (6 atoms, 108 k-points, bands at 2 k-points): 24 s on 16 vCPUs (AMD EPYC).", "Our DFT code, HSE06 single point, 4 runs (cell with vacuum): from 33 s (12 atoms, 16 k-points) to 9.2 min (48 atoms, 4 k-points) on 16 vCPUs (AMD EPYC), summing to 18 min.", "Together these used 8.3 vCPU-hours.", "These runs were for 4 cuts of its faces together."]}}